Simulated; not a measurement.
{"formula": "C6H9N5Pd", "space_group": "P-1", "property": "band gap", "method": {"name": "HSE06, without phonons or spin–orbit coupling, but for the values that name the coupling", "program": "dft", "known_error": "In our tests on crystals of molecules or rare-gas atoms, HSE06's gap was 2 to 4.6 eV narrower than our G₀W₀'s and 3.8 narrower than one measured band gap, though 0.3 above one edge of absorption."}, "notes": ["Coordinates of k are in the reciprocal axes of the conventional cell."], "values": {"band_gap_eV": 4.65, "gap_type": "indirect, but nearly direct", "valence_top_at": "zone-boundary point k = (0, 0.5, 0)", "conduction_bottom_at": "Γ", "least_direct_gap_eV": 4.66, "least_direct_gap_at": "Γ", "band_gap_with_spin_orbit_eV": 4.62}, "structure": {"cell": {"a": 6.67, "b": 7.234, "c": 8.708, "alpha": 81.45, "beta": 85.28, "gamma": 74.02}, "sites": [["Pd", "2i", 0.2414, 0.0328, 0.0521], ["C", "2i", 0.1409, 0.2304, 0.5582], ["C", "2i", 0.186, 0.28, 0.1328], ["C", "2i", 0.1937, 0.1039, 0.7087], ["C", "2i", 0.3067, 0.9006, 0.2608], ["C", "2i", 0.3089, 0.7588, 0.8152], ["C", "2i", 0.364, 0.5649, 0.7606], ["N", "2i", 0.15, 0.4317, 0.1749], ["N", "2i", 0.1622, 0.1733, 0.8388], ["N", "2i", 0.2789, 0.9111, 0.6983], ["N", "2i", 0.2926, 0.7812, 0.9603], ["N", "2i", 0.3389, 0.826, 0.3876], ["H", "2i", 0.0259, 0.3641, 0.5801], ["H", "2i", 0.0807, 0.1587, 0.4782], ["H", "2i", 0.08, 0.3161, 0.829], ["H", "2i", 0.2828, 0.2637, 0.5038], ["H", "2i", 0.257, 0.5614, 0.6736], ["H", "2i", 0.301, 0.6554, 0.0326], ["H", "2i", 0.3038, 0.8738, 0.5869], ["H", "2i", 0.3604, 0.4517, 0.8574], ["H", "2i", 0.5213, 0.5356, 0.7065]], "relaxed_in": "r²SCAN+rVV10", "starting_structure": "a measured one from the Crystallography Open Database"}, "ground_state": {"method": "r²SCAN+rVV10", "program": "dft", "energy_above_hull_meV_per_atom": 143, "band_gap_eV": 3.39, "magnetic_order": "none"}, "notes_on_the_results": {"notes": ["The gap with spin–orbit coupling is HSE06's, less the 0.03 eV that the coupling takes from the gap in r²SCAN on this structure.", "The remaining notes are on the crystal's structure and ground state.", "Its volume ends 5% smaller than in the measured structure from which it began. The calculation leaves out thermal and zero-point expansion."]}, "run_times": {"this_property": ["HSE06 single point with band energies (42 atoms, 18 k-points, bands at 6 k-points): 24 s on 16 vCPUs (AMD EPYC).", "r²SCAN single point, 2 runs (42 atoms): 7 s (32 k-points) and 16 s (100 k-points) on 16 vCPUs (AMD EPYC).", "r²SCAN single point with band energies, 2 runs (42 atoms, 32 k-points): 13 s (bands at 37 k-points) and 16 s (bands at 114 k-points) on 16 vCPUs (AMD EPYC).", "r²SCAN+SOC single point with band energies (42 atoms, 32 k-points, with a search for the band edges over many further k-points): 38 s on 16 vCPUs (AMD EPYC).", "Together these used 30 vCPU-minutes.", "Of these, the runs added for a study of the band edges with spin–orbit coupling (methods run: r²SCAN, r²SCAN+SOC) used 24 vCPU-minutes.", "A calculation may also rest on runs that weren't added for it."]}}